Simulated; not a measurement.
{"formula": "Rh4Ga3Si", "space_group": "I4/mmm", "property": "optical response and colour of a metal", "method": {"name": "r²SCAN", "program": "dft", "known_error": "In our tests on 21 metals, its reflectance near 633 nm missed the measured one by 4 percentage points in the median, but by 19 to 28 in copper, TiN and AuAl₂, and in an earlier test by 38 in VN."}, "notes": ["The spectrum is that of independent particles, without local fields or spin–orbit coupling. The free electrons' damping isn't calculated, but taken as 0.1 eV. The transitions between bands are smeared by 0.1 eV, and their lifetimes, which would smooth peaks and dips, are left out.", "A reflectance is a flat surface's at normal incidence, and the colour is that of its mirror reflection in daylight. They and ε are means over polarisations. The film is free-standing and has that mean ε, and the sunlight is AM1.5G. The sphere is far smaller than the wavelength, and a value for a range is a mean over photon energy.", "The lowest plasmon is taken as the first energy at which ε₁ rises through zero with an ε₂ under 2, or under 5 if that zero is sharp. The strongest peak of energy loss can lie far higher. Over 8 eV ε₁ often grazes zero, so the plasmon can be many eV wide, and another zero could have counted. Its energy hasn't been tested against measurement."], "values": {"unscreened_plasma_energy_of_free_electrons_eV": 5.9, "least_unscreened_plasma_energy_over_polarisations_eV": 5.06, "polarisation_of_plasmon_and_onset": "along c", "lowest_plasmon_eV": 19.95, "interband_onset_eV": null, "reflectance_percent": {"450 nm": 46, "550 nm": 47, "633 nm": 49, "650 nm": 50}, "permittivity_at_633_nm": {"ε1": 2.1, "ε2": 14}, "interband_ε2": {"0.5 eV": 26, "0.75 eV": 14, "1 eV": 17, "1.25 eV": 18, "1.5 eV": 15, "2 eV": 14, "3 eV": 13, "5 eV": 6.0}, "colour_CIELAB": {"L*": 75, "a*": 1, "b*": 2, "C*": 2}, "sunlight_absorbed_by_an_opaque_piece_percent": 43, "daylight_through_a_10_nm_film_percent": 30, "width_of_hyperbolic_range_eV": 0.0, "absorption_of_a_small_sphere_in_water_um2_per_um3": {"400 to 700 nm": 16, "700 to 1350 nm": 6.4}, "mean_interband_ε2_from_800_to_2500_nm": 17}, "structure": {"cell": {"a": 4.076, "c": 12.895}, "sites": [["Rh", "8g", 0, 0.5, 0.1181], ["Ga", "2a", 0, 0, 0], ["Ga", "4e", 0, 0, 0.2485], ["Si", "2b", 0, 0, 0.5]], "relaxed_in": "r²SCAN", "starting_structure": "a calculated one from the Alexandria database"}, "ground_state": {"method": "r²SCAN", "program": "dft", "energy_above_hull_meV_per_atom": 63, "magnetic_order": "none"}, "notes_on_the_results": {"notes": ["The free electrons' plasma energy is 5.90 eV (5.1 across c and 7.3 along c). The plasmon is given for light polarised along c, where the crystal conducts best. That polarisation's ε₁ first rises through zero at 2.85 eV, but with an ε₂ of 11 that is too damped to count as a plasmon. The lowest zero that is sharp, or has little loss, is the plasmon at 19.95 eV.", "Up to 8 eV, the mean ε₂ of the transitions between bands has a local peak of 13 at 7.1 eV. For light polarised along c, the ε₂ of the transitions between bands is already over 1 at 0.3 eV, the lowest energy that is looked at, so no onset is given. A clear window, in which it stays under 1 just above the plasmon, is looked for only where the plasmon lies under 5 eV.", "At 633 nm, by axis, ε is 6.1 + 16i across c and −6.1 + 12i along c. Depending on the polarisation, it reflects 45% across c and 58% along c, a contrast of 13 points.", "Between 0.5 and 5 eV, a small sphere of it in water absorbs with its most prominent peak at 4.16 eV, where its cross-section for each volume is 51 μm² per μm³ and ε is −0.08 + 7.0i for the polarisation that absorbs most. The sphere's plasmon needs ε₁ near −3.5 and a small ε₂.", "From 1.08 eV to 2.85 eV, ε₁ is negative for one polarisation and positive for another, and that is the widest of several such stretches. But to count as hyperbolic it has to be larger in size than ε₂ in both, and no such range is 0.05 eV wide. Within that stretch it comes nearest at 1.92 eV, where ε is 6.2 + 16i across c and −6.5 + 12i along c."]}, "run_times": {"this_property": ["r²SCAN single point with independent-particle optics (8 atoms, 576 k-points, 111 bands, k·p interpolation between the k-points): 2.4 min on 4 vCPUs (Intel Xeon)."]}}